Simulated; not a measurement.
{"material": "amorphous SiO₂/largely crystalline HfO₂ with an oxide layer of 75% Pm and 25% W", "family": "dipole layers between amorphous silica and largely crystalline hafnia", "design": {"dopant": "W", "codopant": "Pm", "share": 75}, "added_cations_1e14_per_cm2": {"Pm": 5.44, "W": 1.81}, "method": "Learned potentials made this structure. NEP89 quenched the two films, and PET-MAD relaxed them, and then, with every mass set to 25 u, melted the middle of the stack at 5000 K, held it at 3200 K for 4.5 ps, cooled it to 1400 K in 9 ps and then to 100 K, and relaxed it. r²SCAN in our DFT code at 500 eV (PAW, Γ point, dipole correction) then relaxed it for up to 12 steps, towards 0.12 eV/Å. Atoms tagged 0 stayed where the potentials put them, and those tagged 2 moved as one body. The undoped stacks' and crystalline oxides' values were calculated beforehand in our DFT code, with the same PAW files. A threshold shift is the vacuum step of a blank, which is the same stack with a layer of HfO₂, less this stack's. The learned potential is poor for open 4f shells, so it melted La in place of Pm, and only the DFT relaxation tells the two apart. There Pm is trivalent, with its 4f electrons held in the core, so their levels are left out of the gap.", "check_against_measurements": "This method missed its check: for six elements, differences between mean shifts were 0.32 V off, where 0.25 was allowed and predicting no change gives 0.44. That supports a large change's direction, and not its size. The other quantities are unchecked. No measured shift was compared for Pm. No measured shift was compared for W.", "limits": "There is no silicon channel, gate metal or fixed charge, and the layer was put at the interface by hand. The potentials have no explicit long-range electrostatics. PET-MAD's energies favour large dipoles more than r²SCAN's do, so it probably exaggerates differences between layers. The slab's free faces can set its gap. The melt's height is fixed by an assumed volume for each oxide, which the added thickness mostly repeats.", "note": "This is one small glass. Its step scatters from glass to glass by 0.6 to 1.2 V, depending on the layer, so only the mean of many is a prediction. A state's shares are as our DFT code divides it among the atoms, and another division would give other shares.", "caution": "Some of these results are doubtful; see the notes after them.", "zero_of_the_shifts": "The blank only adds HfO₂ to HfO₂, which should shift nothing, yet its vacuum step lies 0.26 ± 0.05 V from that of the stack with no layer, for an unknown cause. So the zero of these shifts is unsure by about that much, and those from the blank were mostly more negative than the measured ones.", "threshold_shift_of_all_cells_V": {"mean": -0.418, "standard_error": 0.075, "cells": 128, "mean_from_the_stack_with_no_layer": -0.153}, "r2SCAN": {"vacuum_step_hafnia_less_silica_eV": -1.64, "slab_gap_eV": 2.751, "highest_filled_state_shares": {"O": 0.95, "Si": 0.02, "Hf": 0.0, "Pm": 0.03, "W": 0.0}, "lowest_empty_state_shares": {"O": 0.38, "Si": 0.02, "Hf": 0.0, "Pm": 0.02, "W": 0.57}, "threshold_shift_V": 0.288, "largest_force_left_eV_per_angstrom": 1.402, "dopants": {"Pm": {"effective_coordination_number": 5.42, "oxygen_bond_angstrom": 2.384, "share_of_its_oxygens_on_Si": 0.42, "share_of_its_oxygens_on_Hf": 0.64}, "W": {"effective_coordination_number": 4.2, "oxygen_bond_angstrom": 1.824, "share_of_its_oxygens_on_Si": 0.33, "share_of_its_oxygens_on_Hf": 0.22}}, "Si_O_Si_bridges": 39, "oxygens_on_one_Si": 17, "O_O_bonds": 0}, "structure_from_the_learned_potentials": {"cell_angstrom": [10.5, 10.5, 30.0], "elements": "O O O O Si O O Si O Si O Si O O O O O Si Si O O Si Si Si O Si O O O Si O O O Si Si O O O Si O Si O O Si O Si O O Si O O O O O Si O O O O O O Si O Si Si O O O Si O O Si O O Hf O O O O O Hf O Hf Hf O O O Hf Hf O Hf Hf O O Hf Hf O O O O O O O O O Hf O O Hf Hf O O O O O O O Hf O O O Hf Hf Hf O Hf Hf O O O Hf O O O Hf O O O Hf O Hf O Hf O O O Pm Pm O O O O Pm O O O O Pm W O O O W O Pm Pm O", "tags": "11101010110011101010101001111111010100000111000000000001100111001111000111221212221211212222211111112212122121221211212111211122221221122111212211111111111111111111111", "positions_angstrom": [[2.171, 4.534, 11.694], [7.665, 8.125, 9.996], [1.733, 3.29, 14.424], [5.884, 2.443, 5.745], [0.235, 3.339, 14.987], [0.564, 1.267, 5.66], [5.871, 1.099, 12.856], [8.22, 1.629, 8.545], [8.891, 5.974, 9.445], [3.297, 3.807, 10.791], [4.979, 0.571, 7.511], [3.121, 4.092, 7.928], [6.307, 9.153, 11.945], [3.849, 10.08, 12.085], [7.688, 4.004, 12.98], [8.508, 2.124, 5.506], [9.29, 10.369, 11.519], [9.2, 8.319, 6.123], [1.472, 8.044, 9.262], [8.0, 7.351, 5.517], [5.565, 0.608, 10.258], [5.835, 0.018, 8.764], [6.654, 7.739, 11.221], [1.862, 1.843, 9.023], [3.276, 1.653, 5.877], [4.454, 7.788, 9.301], [8.525, 2.157, 10.032], [3.394, 4.734, 9.406], [9.937, 5.858, 11.933], [0.278, 10.358, 11.017], [9.88, 2.53, 12.231], [0.882, 6.617, 9.789], [7.012, 6.582, 7.794], [10.195, 5.641, 10.329], [3.934, 6.487, 6.415], [2.98, 8.172, 9.855], [9.583, 1.3, 7.742], [5.411, 6.386, 5.721], [4.66, 1.943, 6.695], [0.157, 7.94, 5.473], [6.974, 6.236, 6.192], [1.341, 10.424, 12.202], [2.894, 2.264, 10.176], [9.944, 2.66, 10.683], [1.915, 0.639, 7.931], [9.534, 1.0, 6.139], [1.792, 3.168, 8.06], [2.84, 7.321, 5.556], [8.152, 7.243, 8.754], [7.395, 0.229, 8.357], [2.162, 9.77, 5.67], [4.149, 7.168, 7.857], [7.429, 4.682, 5.874], [3.195, 5.057, 6.64], [1.643, 8.293, 6.053], [3.989, 5.223, 14.322], [5.312, 7.089, 10.511], [9.048, 9.944, 5.872], [7.467, 2.858, 7.787], [7.37, 6.685, 12.246], [4.494, 3.461, 11.787], [5.367, 0.01, 11.786], [4.41, 3.12, 7.784], [1.981, 0.748, 6.286], [4.207, 5.213, 15.914], [0.526, 1.424, 10.062], [5.415, 8.995, 8.857], [0.607, 9.25, 9.906], [7.337, 3.072, 6.179], [9.196, 7.953, 7.726], [1.437, 8.235, 7.65], [2.566, 9.712, 13.045], [7.682, 0.426, 18.117], [0.542, 8.596, 20.823], [2.244, 0.575, 24.099], [0.491, 6.974, 24.523], [7.24, 0.721, 20.631], [2.247, 9.822, 22.514], [1.044, 0.795, 20.162], [5.744, 9.829, 22.511], [9.243, 0.576, 24.097], [5.744, 7.302, 22.712], [9.158, 4.361, 20.285], [5.744, 0.579, 24.095], [5.573, 3.537, 18.816], [0.87, 9.311, 16.013], [5.744, 2.052, 22.705], [5.962, 10.24, 17.013], [7.495, 8.416, 22.995], [7.494, 4.534, 24.468], [5.743, 5.828, 24.1], [0.495, 3.162, 22.997], [3.995, 4.533, 24.471], [2.355, 1.327, 17.654], [8.711, 1.444, 16.604], [2.758, 10.208, 16.432], [5.42, 5.959, 16.711], [9.221, 2.529, 19.395], [2.321, 3.652, 18.622], [4.212, 5.954, 20.203], [0.494, 4.532, 24.468], [9.244, 7.297, 22.702], [5.267, 0.938, 18.8], [7.497, 6.976, 24.522], [7.437, 8.595, 20.868], [7.495, 3.166, 22.994], [2.244, 7.294, 22.709], [7.685, 3.007, 17.267], [3.993, 8.414, 22.998], [0.725, 2.118, 18.743], [7.494, 9.784, 24.47], [0.492, 9.781, 24.465], [7.38, 3.364, 20.893], [2.244, 2.045, 22.707], [2.869, 5.824, 16.657], [4.01, 8.902, 20.771], [3.992, 6.974, 24.527], [7.083, 2.111, 19.183], [9.245, 2.048, 22.707], [10.238, 0.78, 17.69], [3.997, 3.431, 20.908], [2.493, 4.73, 20.441], [3.993, 3.165, 22.996], [5.726, 4.728, 20.445], [8.75, 8.137, 16.967], [2.108, 9.612, 20.316], [2.243, 5.825, 24.1], [5.743, 4.58, 22.513], [3.993, 1.725, 24.523], [3.995, 9.783, 24.472], [4.064, 2.426, 17.833], [7.493, 1.726, 24.52], [9.241, 9.825, 22.512], [4.531, 1.058, 16.364], [5.904, 9.734, 20.362], [9.245, 4.574, 22.51], [0.494, 1.723, 24.526], [0.615, 3.723, 20.728], [1.132, 5.233, 17.607], [7.416, 5.541, 19.644], [9.244, 5.828, 24.094], [5.927, 8.833, 18.537], [0.495, 8.411, 22.994], [2.246, 4.574, 22.515], [9.669, 2.082, 14.887], [10.054, 4.681, 14.251], [8.233, 1.137, 13.08], [3.971, 2.66, 13.816], [2.756, 0.108, 14.413], [2.452, 9.215, 18.379], [9.808, 5.181, 18.575], [0.322, 3.517, 16.668], [9.196, 10.003, 20.047], [9.583, 7.958, 14.153], [0.364, 6.462, 16.154], [2.315, 8.15, 13.272], [7.406, 0.303, 15.574], [1.811, 5.887, 13.393], [8.468, 5.496, 13.294], [4.364, 9.022, 16.44], [7.84, 5.941, 14.889], [4.299, 3.602, 16.239], [10.099, 8.056, 15.817], [1.805, 6.184, 19.213], [4.009, 7.417, 18.286], [7.663, 5.495, 17.264], [10.446, 4.046, 10.04]]}, "structure_after_r2SCAN": {"cell_angstrom": [10.5, 10.5, 30.0], "elements": "O O O O Si O O Si O Si O Si O O O O O Si Si O O Si Si Si O Si O O O Si O O O Si Si O O O Si O Si O O Si O Si O O Si O O O O O Si O O O O O O Si O Si Si O O O Si O O Si O O Hf O O O O O Hf O Hf Hf O O O Hf Hf O Hf Hf O O Hf Hf O O O O O O O O O Hf O O Hf Hf O O O O O O O Hf O O O Hf Hf Hf O Hf Hf O O O Hf O O O Hf O O O Hf O Hf O Hf O O O Pm Pm O O O O Pm O O O O Pm W O O O W O Pm Pm O", "tags": "11101010110011101010101001111111010100000111000000000001100111001111000111221212221211212222211111112212122121221211212111211122221221122111212211111111111111111111111", "positions_angstrom": [[2.206, 4.741, 11.635], [7.67, 8.121, 9.991], [2.071, 3.553, 14.276], [5.884, 2.443, 5.745], [0.551, 3.556, 14.769], [0.564, 1.267, 5.66], [6.033, 1.13, 12.823], [8.22, 1.629, 8.545], [8.903, 5.96, 9.402], [3.272, 3.89, 10.772], [4.979, 0.571, 7.511], [3.121, 4.092, 7.928], [6.35, 9.152, 11.938], [3.934, 10.116, 11.956], [7.735, 4.121, 13.404], [8.508, 2.124, 5.506], [9.287, 10.425, 11.378], [9.2, 8.319, 6.123], [1.496, 8.054, 9.243], [8.0, 7.351, 5.517], [5.615, 0.655, 10.237], [5.835, 0.018, 8.764], [6.664, 7.73, 11.215], [1.862, 1.843, 9.023], [3.276, 1.653, 5.877], [4.464, 7.786, 9.3], [8.505, 2.212, 10.004], [3.405, 4.776, 9.369], [9.965, 5.997, 11.825], [0.283, 10.414, 10.918], [9.8, 2.634, 12.188], [0.915, 6.61, 9.691], [7.012, 6.582, 7.794], [10.234, 5.661, 10.245], [3.934, 6.487, 6.415], [2.994, 8.182, 9.857], [9.583, 1.3, 7.742], [5.411, 6.386, 5.721], [4.66, 1.943, 6.695], [0.157, 7.94, 5.473], [6.974, 6.236, 6.192], [1.393, 10.606, 12.05], [2.841, 2.328, 10.201], [9.92, 2.696, 10.64], [1.915, 0.639, 7.931], [9.534, 1.0, 6.139], [1.792, 3.168, 8.06], [2.84, 7.321, 5.556], [8.152, 7.243, 8.754], [7.395, 0.229, 8.357], [2.162, 9.77, 5.67], [4.149, 7.168, 7.857], [7.429, 4.682, 5.874], [3.195, 5.057, 6.64], [1.643, 8.293, 6.053], [4.262, 5.662, 13.883], [5.312, 7.086, 10.514], [9.048, 9.944, 5.872], [7.467, 2.858, 7.787], [7.386, 6.642, 12.196], [4.516, 3.519, 11.698], [5.473, 0.048, 11.762], [4.41, 3.12, 7.784], [1.981, 0.748, 6.286], [4.468, 5.74, 15.469], [0.492, 1.458, 10.001], [5.417, 8.996, 8.861], [0.626, 9.248, 9.882], [7.337, 3.072, 6.179], [9.196, 7.953, 7.726], [1.437, 8.235, 7.65], [2.628, 9.964, 12.914], [7.85, 0.945, 17.865], [0.791, 9.33, 20.365], [2.517, 1.348, 23.637], [0.764, 7.746, 24.061], [7.54, 1.425, 20.306], [2.52, 10.594, 22.053], [1.426, 1.552, 19.845], [6.018, 10.602, 22.049], [9.516, 1.349, 23.635], [6.017, 8.075, 22.25], [9.406, 5.104, 19.818], [6.017, 1.351, 23.634], [5.869, 4.219, 18.376], [1.108, 9.962, 15.868], [6.017, 2.825, 22.244], [6.159, 10.757, 16.648], [7.768, 9.188, 22.533], [7.768, 5.306, 24.006], [6.016, 6.601, 23.638], [0.768, 3.934, 22.535], [4.268, 5.305, 24.01], [2.586, 1.969, 17.31], [8.983, 1.887, 16.404], [2.992, 10.813, 16.148], [5.64, 6.543, 16.277], [9.46, 3.256, 19.0], [2.603, 4.331, 18.204], [4.468, 6.688, 19.648], [0.767, 5.304, 24.006], [9.518, 8.07, 22.24], [5.48, 1.597, 18.516], [7.77, 7.748, 24.06], [7.732, 9.301, 20.394], [7.768, 3.938, 22.532], [2.517, 8.067, 22.247], [7.942, 3.516, 16.876], [4.266, 9.186, 22.537], [0.979, 2.81, 18.417], [7.767, 10.556, 24.008], [0.766, 10.554, 24.004], [7.627, 4.12, 20.452], [2.517, 2.817, 22.245], [3.074, 6.377, 16.092], [4.283, 9.638, 20.389], [4.265, 7.747, 24.065], [7.326, 2.752, 18.864], [9.518, 2.82, 22.245], [10.438, 1.3, 17.616], [4.264, 4.192, 20.435], [2.749, 5.48, 19.94], [4.266, 3.937, 22.535], [5.974, 5.469, 19.983], [9.157, 8.904, 16.858], [2.389, 10.326, 19.896], [2.516, 6.597, 23.638], [6.016, 5.353, 22.051], [4.266, 2.497, 24.061], [4.268, 10.555, 24.01], [4.3, 3.053, 17.518], [7.766, 2.498, 24.058], [9.514, 10.598, 22.05], [4.76, 1.636, 16.047], [6.165, 10.42, 19.912], [9.518, 5.347, 22.049], [0.767, 2.495, 24.064], [0.874, 4.476, 20.255], [1.291, 5.865, 17.065], [7.661, 6.234, 19.144], [9.517, 6.6, 23.632], [6.035, 9.394, 18.157], [0.768, 9.183, 22.532], [2.519, 5.346, 22.054], [10.084, 2.238, 14.737], [10.342, 4.832, 14.018], [8.409, 1.049, 13.08], [4.231, 2.837, 13.744], [2.932, 0.576, 14.115], [2.792, 9.82, 18.0], [10.007, 5.838, 18.052], [0.595, 3.939, 16.424], [9.441, 10.654, 19.648], [9.461, 9.426, 14.082], [0.539, 7.072, 15.558], [2.265, 8.462, 13.338], [7.662, 0.767, 15.332], [2.104, 6.13, 13.316], [8.65, 5.585, 13.212], [4.59, 9.593, 16.008], [8.456, 6.537, 14.726], [4.591, 4.148, 15.879], [10.301, 8.787, 15.522], [2.054, 6.862, 18.617], [4.183, 7.999, 17.724], [7.766, 5.819, 16.871], [10.478, 4.068, 10.01]]}, "notes_on_the_results": {"known_limit": "Where our DFT code holds a lanthanide's 4f shell in the core, it uses pslibrary's PAW files with an added f projector. That projector was set by agreement with VASP, so a repeat in VASP isn't wholly independent. "}, "run_times": ["melt and quench of 2 cells with the learned potential PET-MAD, 64 runs (167 atoms): 3,200 to 5,192 s each on 4 vCPUs (AMD EPYC, Intel Xeon).", "r²SCAN relaxation in our DFT code, 128 runs (167 atoms): 168 to 844 s each on 16 vCPUs (AMD EPYC, Intel Xeon).", "HSE06 single point in our DFT code, 4 runs (167 atoms): 476 to 1,114 s each on 16 vCPUs (AMD EPYC, Intel Xeon)."]}